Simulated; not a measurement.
{"series": "XPS lines: interstitial H beside site 52 in a stack of HfO₂/SiO₂ on Si(001), and in stacks of the same bonding, by the channel's share of Ge", "what_changes": "the channel's share of Ge. The atom with the hole differs too, as each member says", "about": "These values are gathered from the members' own records, and the series may have further members that aren't given here. A pair of members is compared in the methods that have both. The methods disagree on it if two put it in opposite orders, each by more than any stated margin, and it's otherwise too close to tell if one is within that margin. Signs are counted likewise. A percentage is null where the mean size is within the margin. Agreement between methods doesn't show that they're right.", "quantities": [{"quantity": "the change that the defect makes in an atom's Si 2p binding energy, in eV, with the defect in charge −1", "methods_and_checks": [{"for": ["0%: interstitial H, 7.4 Å into the Si from interface 4: Si47, 2.7 Å from the defect's centre, with bonds to four Si", "0%: interstitial H, 7.4 Å into the Si from interface 4: Si52, bonded to the added H, with bonds to four Si and one H"], "about": "XPS binding energies by ΔSCF in VASP 6.6.1, with plane waves to 420 eV and PAW potentials, in the screened hybrid HSE06, the meta-GGA r²SCAN and the GGA PBEsol, each self-consistent. A binding energy is the total energy with one core electron taken from one atom, less the ground state's, with the atoms held. The valence electrons relax about the hole. The hole is spherical and has no spin, and the other core electrons are frozen, so there are no multiplets, spin–orbit splittings, satellites or widths. The structures were relaxed beforehand in our DFT code's HSE06. The runs have the one k-point (¼, ¼, ¼). The electron leaves the cell, and the hole's periodic images are removed by this study's own solution of Komsa and Pasquarello's model, with the layers' calculated optical permittivities. That leaves a lone hole at its nearest interface, with the thick layer on each side going on for ever, and with any layer of under 8.5 Å between them as it is. No layer has free carriers. The defect has the lowest form that a search found near its site, from starts that were built by rule or proposed by learned potentials. It's named as it was built, and its bonds show what it became. Only a few of the added and near atoms have a hole. Most near ones were picked for a bond to an added atom or for the largest change of their potential in our DFT code, so they aren't typical. Each charge has the spin that a search for lower electronic states found in our DFT code, and keeps it with the hole. Of the charges that stayed at the defect, those given are up to three that HSE06 has lowest as the Fermi level crosses the gap of Si, with the one at its top, and the neutral one of a bare O vacancy. None under −4 was tried, and those over +4 only for some impurities and added protons. The defect's own images are removed by that model too, with static permittivities, and its cell is lined up with the clean stack at the far atoms. Each binding energy is calculated as a difference from the same line in a gas, and put on an absolute scale by the measured Si 2p at 107.3 eV in SiH₄ (as given in Ozaki, arXiv:1607.05544, 2016). A shift uses no measured value. The valence edge of Si is its bulk's, at the layer's middle in the clean stack, in each functional's own bands, and a crystal's includes spin–orbit coupling. Its distance from this cell's last filled level is our DFT code's, with r²SCAN's for PBEsol. A measurement from the Fermi level is higher by that level's height over the edge. Against measurements, this study's HSE06 values (r²SCAN's at metals) were off on average by 0.32 eV (28.4%) in 55 shifts of atoms at interfaces or defects (with the right sign in 50 of the 51 of 0.3 eV or more), 0.33 eV (12.1%) in 16 shifts between layers (with the right sign in 16 of the 16 of 0.3 eV or more) and 0.42 eV (42% of a typical shift of 1 eV) in 38 lines counted from another element's or from a metal's Fermi level. Our marks are 25% with nine right signs in ten for each of the first two groups, and 0.5 eV for the third. By those, the first misses. Without GeO₂'s values, whose miss led us to change Ge's PAW file, the first group was 0.29 eV (26.6%) off, and the first misses. 49 more measured values have no calculated one. A measured peak's assignment to a bonding is itself often inferred, and some were measured on another shell, as Ga's and Ge's 3d. Of the shifts in the first two groups, Si's 36 were 0.20 eV (10.8%) off. As a test of the frozen core, HSE06's shifts between gas molecules were set against all-electron ΔSCF in PySCF: Si 2p was, on average over 5 shifts, 0.26 eV (12%) too large. Each value is one atom's, in one small model, and atoms of one bonding differ by a few tenths of an eV in a glass. The core is frozen but for the hole."}, {"for": ["25%: interstitial H, 7.5 Å into the Si₀.₇₅Ge₀.₂₅ from interface 4: Si39, 2.4 Å from the defect's centre, with bonds to three Si and one Ge", "25%: interstitial H, 7.5 Å into the Si₀.₇₅Ge₀.₂₅ from interface 4: Si47, 2.6 Å from the defect's centre, with bonds to four Si", "25%: interstitial H, 7.5 Å into the Si₀.₇₅Ge₀.₂₅ from interface 4: Si52, bonded to the added H, with bonds to two Ge, two Si and one H"], "about": "XPS binding energies by ΔSCF in VASP 6.6.1, with plane waves to 420 eV and PAW potentials, in the screened hybrid HSE06, the meta-GGA r²SCAN and the GGA PBEsol, each self-consistent. A binding energy is the total energy with one core electron taken from one atom, less the ground state's, with the atoms held. The valence electrons relax about the hole. The hole is spherical and has no spin, and the other core electrons are frozen, so there are no multiplets, spin–orbit splittings, satellites or widths. The structures were relaxed beforehand in our DFT code's HSE06. The runs have the one k-point (¼, ¼, ¼). The electron leaves the cell, and the hole's periodic images are removed by this study's own solution of Komsa and Pasquarello's model, with the layers' calculated optical permittivities. That leaves a lone hole at its nearest interface, with the thick layer on each side going on for ever, and with any layer of under 8.5 Å between them as it is. No layer has free carriers. The defect has the lowest form that a search found near its site, from starts that were built by rule or proposed by learned potentials. It's named as it was built, and its bonds show what it became. Only a few of the added and near atoms have a hole. Most near ones were picked for a bond to an added atom or for the largest change of their potential in our DFT code, so they aren't typical. Each charge has the spin that a search for lower electronic states found in our DFT code, and keeps it with the hole. Of the charges that stayed at the defect, those given are up to three that HSE06 has lowest as the Fermi level crosses the gap of Si₀.₇₅Ge₀.₂₅, with the one at its top, and the neutral one of a bare O vacancy. None under −4 was tried, and those over +4 only for some impurities and added protons. The defect's own images are removed by that model too, with static permittivities, and its cell is lined up with the clean stack at the far atoms. Each binding energy is calculated as a difference from the same line in a gas, and put on an absolute scale by the measured Si 2p at 107.3 eV in SiH₄ (as given in Ozaki, arXiv:1607.05544, 2016). A shift uses no measured value. The valence edge of Si₀.₇₅Ge₀.₂₅ is its bulk's, at the layer's middle in the clean stack, in each functional's own bands, and a crystal's includes spin–orbit coupling. Its distance from this cell's last filled level is our DFT code's, with r²SCAN's for PBEsol. A measurement from the Fermi level is higher by that level's height over the edge. Against measurements, this study's HSE06 values (r²SCAN's at metals) were off on average by 0.32 eV (28.4%) in 55 shifts of atoms at interfaces or defects (with the right sign in 50 of the 51 of 0.3 eV or more), 0.33 eV (12.1%) in 16 shifts between layers (with the right sign in 16 of the 16 of 0.3 eV or more) and 0.42 eV (42% of a typical shift of 1 eV) in 38 lines counted from another element's or from a metal's Fermi level. Our marks are 25% with nine right signs in ten for each of the first two groups, and 0.5 eV for the third. By those, the first misses. Without GeO₂'s values, whose miss led us to change Ge's PAW file, the first group was 0.29 eV (26.6%) off, and the first misses. 49 more measured values have no calculated one. A measured peak's assignment to a bonding is itself often inferred, and some were measured on another shell, as Ga's and Ge's 3d. Of the shifts in the first two groups, Si's 36 were 0.20 eV (10.8%) off. As a test of the frozen core, HSE06's shifts between gas molecules were set against all-electron ΔSCF in PySCF: Si 2p was, on average over 5 shifts, 0.26 eV (12%) too large. Each value is one atom's, in one small model, and atoms of one bonding differ by a few tenths of an eV in a glass. The core is frozen but for the hole."}, {"for": ["50%: interstitial H, 7.2 Å into the Si₀.₅Ge₀.₅ from interface 1: Si47, 4.7 Å from the defect's centre, with bonds to two Ge and two Si", "50%: interstitial H, 7.2 Å into the Si₀.₅Ge₀.₅ from interface 1: Si52, 2.8 Å from the defect's centre, with bonds to four Si", "50%: interstitial H, 7.2 Å into the Si₀.₅Ge₀.₅ from interface 1: Si58, bonded to the added H, with bonds to three Ge, one H and one Si"], "about": "XPS binding energies by ΔSCF in VASP 6.6.1, with plane waves to 420 eV and PAW potentials, in the screened hybrid HSE06, the meta-GGA r²SCAN and the GGA PBEsol, each self-consistent. A binding energy is the total energy with one core electron taken from one atom, less the ground state's, with the atoms held. The valence electrons relax about the hole. The hole is spherical and has no spin, and the other core electrons are frozen, so there are no multiplets, spin–orbit splittings, satellites or widths. The structures were relaxed beforehand in our DFT code's HSE06. The runs have the one k-point (¼, ¼, ¼). The electron leaves the cell, and the hole's periodic images are removed by this study's own solution of Komsa and Pasquarello's model, with the layers' calculated optical permittivities. That leaves a lone hole at its nearest interface, with the thick layer on each side going on for ever, and with any layer of under 8.5 Å between them as it is. No layer has free carriers. The defect has the lowest form that a search found near its site, from starts that were built by rule or proposed by learned potentials. It's named as it was built, and its bonds show what it became. Only a few of the added and near atoms have a hole. Most near ones were picked for a bond to an added atom or for the largest change of their potential in our DFT code, so they aren't typical. Each charge has the spin that a search for lower electronic states found in our DFT code, and keeps it with the hole. Of the charges that stayed at the defect, those given are up to three that HSE06 has lowest as the Fermi level crosses the gap of Si₀.₅Ge₀.₅, with the one at its top, and the neutral one of a bare O vacancy. None under −4 was tried, and those over +4 only for some impurities and added protons. The defect's own images are removed by that model too, with static permittivities, and its cell is lined up with the clean stack at the far atoms. Each binding energy is calculated as a difference from the same line in a gas, and put on an absolute scale by the measured Si 2p at 107.3 eV in SiH₄ (as given in Ozaki, arXiv:1607.05544, 2016). A shift uses no measured value. The valence edge of Si₀.₅Ge₀.₅ is its bulk's, at the layer's middle in the clean stack, in each functional's own bands, and a crystal's includes spin–orbit coupling. Its distance from this cell's last filled level is our DFT code's, with r²SCAN's for PBEsol. A measurement from the Fermi level is higher by that level's height over the edge. Against measurements, this study's HSE06 values (r²SCAN's at metals) were off on average by 0.32 eV (28.4%) in 55 shifts of atoms at interfaces or defects (with the right sign in 50 of the 51 of 0.3 eV or more), 0.33 eV (12.1%) in 16 shifts between layers (with the right sign in 16 of the 16 of 0.3 eV or more) and 0.42 eV (42% of a typical shift of 1 eV) in 38 lines counted from another element's or from a metal's Fermi level. Our marks are 25% with nine right signs in ten for each of the first two groups, and 0.5 eV for the third. By those, the first misses. Without GeO₂'s values, whose miss led us to change Ge's PAW file, the first group was 0.29 eV (26.6%) off, and the first misses. 49 more measured values have no calculated one. A measured peak's assignment to a bonding is itself often inferred, and some were measured on another shell, as Ga's and Ge's 3d. Of the shifts in the first two groups, Si's 36 were 0.20 eV (10.8%) off. As a test of the frozen core, HSE06's shifts between gas molecules were set against all-electron ΔSCF in PySCF: Si 2p was, on average over 5 shifts, 0.26 eV (12%) too large. Each value is one atom's, in one small model, and atoms of one bonding differ by a few tenths of an eV in a glass. The core is frozen but for the hole."}], "members": [{"member": "0%: interstitial H, 7.4 Å into the Si from interface 4: Si47, 2.7 Å from the defect's centre, with bonds to four Si", "HSE06": -0.49, "r²SCAN": -0.47, "PBEsol": -0.38}, {"member": "0%: interstitial H, 7.4 Å into the Si from interface 4: Si52, bonded to the added H, with bonds to four Si and one H", "HSE06": -0.45, "r²SCAN": -0.44, "PBEsol": -0.39}, {"member": "25%: interstitial H, 7.5 Å into the Si₀.₇₅Ge₀.₂₅ from interface 4: Si39, 2.4 Å from the defect's centre, with bonds to three Si and one Ge", "HSE06": -0.31, "r²SCAN": -0.3, "PBEsol": -0.25}, {"member": "25%: interstitial H, 7.5 Å into the Si₀.₇₅Ge₀.₂₅ from interface 4: Si47, 2.6 Å from the defect's centre, with bonds to four Si", "HSE06": -0.5, "r²SCAN": -0.48, "PBEsol": -0.4}, {"member": "25%: interstitial H, 7.5 Å into the Si₀.₇₅Ge₀.₂₅ from interface 4: Si52, bonded to the added H, with bonds to two Ge, two Si and one H", "HSE06": -0.45, "r²SCAN": -0.45, "PBEsol": -0.4}, {"member": "50%: interstitial H, 7.2 Å into the Si₀.₅Ge₀.₅ from interface 1: Si47, 4.7 Å from the defect's centre, with bonds to two Ge and two Si", "HSE06": -0.19, "r²SCAN": -0.18, "PBEsol": -0.14}, {"member": "50%: interstitial H, 7.2 Å into the Si₀.₅Ge₀.₅ from interface 1: Si52, 2.8 Å from the defect's centre, with bonds to four Si", "HSE06": -0.29, "r²SCAN": -0.27, "PBEsol": -0.22}, {"member": "50%: interstitial H, 7.2 Å into the Si₀.₅Ge₀.₅ from interface 1: Si58, bonded to the added H, with bonds to three Ge, one H and one Si", "HSE06": -0.4, "r²SCAN": -0.4, "PBEsol": -0.36}], "agreement": {"margin": 0.1, "all methods": {"on_each_member's_sign": {"agree": 8, "disagree": 0}, "on_each_pair's_order": {"agree": 15, "disagree": 0, "too_close_to_tell": 13}}, "r²SCAN against HSE06": {"on_each_member's_sign": {"agree": 8, "disagree": 0}, "on_each_pair's_order": {"agree": 15, "disagree": 0, "too_close_to_tell": 13}, "mean_difference": 0.0113, "mean_absolute_difference_as_percent_of_the_mean_size": 2.9, "mean_absolute_difference_in_changes_between_members_as_percent_of_their_mean_size": 7.4}, "PBEsol against HSE06": {"on_each_member's_sign": {"agree": 8, "disagree": 0}, "on_each_pair's_order": {"agree": 15, "disagree": 0, "too_close_to_tell": 13}, "mean_difference": 0.0675, "mean_absolute_difference_as_percent_of_the_mean_size": 17.5, "mean_absolute_difference_in_changes_between_members_as_percent_of_their_mean_size": 22.0}}}, {"quantity": "the change that the defect makes in an atom's Si 2p binding energy, in eV, with the defect in charge +1", "methods_and_checks": [{"for": ["0%: interstitial H, 7.8 Å into the Si from interface 4: Si47, bonded to the added H, with bonds to three Si and one H", "0%: interstitial H, 7.8 Å into the Si from interface 4: Si52, bonded to the added H, with bonds to three Si and one H"], "about": "XPS binding energies by ΔSCF in VASP 6.6.1, with plane waves to 420 eV and PAW potentials, in the screened hybrid HSE06, the meta-GGA r²SCAN and the GGA PBEsol, each self-consistent. A binding energy is the total energy with one core electron taken from one atom, less the ground state's, with the atoms held. The valence electrons relax about the hole. The hole is spherical and has no spin, and the other core electrons are frozen, so there are no multiplets, spin–orbit splittings, satellites or widths. The structures were relaxed beforehand in our DFT code's HSE06. The runs have the one k-point (¼, ¼, ¼). The electron leaves the cell, and the hole's periodic images are removed by this study's own solution of Komsa and Pasquarello's model, with the layers' calculated optical permittivities. That leaves a lone hole at its nearest interface, with the thick layer on each side going on for ever, and with any layer of under 8.5 Å between them as it is. No layer has free carriers. The defect has the lowest form that a search found near its site, from starts that were built by rule or proposed by learned potentials. It's named as it was built, and its bonds show what it became. Only a few of the added and near atoms have a hole. Most near ones were picked for a bond to an added atom or for the largest change of their potential in our DFT code, so they aren't typical. Each charge has the spin that a search for lower electronic states found in our DFT code, and keeps it with the hole. Of the charges that stayed at the defect, those given are up to three that HSE06 has lowest as the Fermi level crosses the gap of Si, with the one at its top, and the neutral one of a bare O vacancy. None under −4 was tried, and those over +4 only for some impurities and added protons. The defect's own images are removed by that model too, with static permittivities, and its cell is lined up with the clean stack at the far atoms. Each binding energy is calculated as a difference from the same line in a gas, and put on an absolute scale by the measured Si 2p at 107.3 eV in SiH₄ (as given in Ozaki, arXiv:1607.05544, 2016). A shift uses no measured value. The valence edge of Si is its bulk's, at the layer's middle in the clean stack, in each functional's own bands, and a crystal's includes spin–orbit coupling. Its distance from this cell's last filled level is our DFT code's, with r²SCAN's for PBEsol. A measurement from the Fermi level is higher by that level's height over the edge. Against measurements, this study's HSE06 values (r²SCAN's at metals) were off on average by 0.32 eV (28.4%) in 55 shifts of atoms at interfaces or defects (with the right sign in 50 of the 51 of 0.3 eV or more), 0.33 eV (12.1%) in 16 shifts between layers (with the right sign in 16 of the 16 of 0.3 eV or more) and 0.42 eV (42% of a typical shift of 1 eV) in 38 lines counted from another element's or from a metal's Fermi level. Our marks are 25% with nine right signs in ten for each of the first two groups, and 0.5 eV for the third. By those, the first misses. Without GeO₂'s values, whose miss led us to change Ge's PAW file, the first group was 0.29 eV (26.6%) off, and the first misses. 49 more measured values have no calculated one. A measured peak's assignment to a bonding is itself often inferred, and some were measured on another shell, as Ga's and Ge's 3d. Of the shifts in the first two groups, Si's 36 were 0.20 eV (10.8%) off. As a test of the frozen core, HSE06's shifts between gas molecules were set against all-electron ΔSCF in PySCF: Si 2p was, on average over 5 shifts, 0.26 eV (12%) too large. Each value is one atom's, in one small model, and atoms of one bonding differ by a few tenths of an eV in a glass. The core is frozen but for the hole."}, {"for": ["25%: interstitial H, 6.6 Å into the Si₀.₇₅Ge₀.₂₅ from interface 4: Si52, 3.3 Å from the defect's centre, with bonds to two Ge and two Si"], "about": "XPS binding energies by ΔSCF in VASP 6.6.1, with plane waves to 420 eV and PAW potentials, in the screened hybrid HSE06, the meta-GGA r²SCAN and the GGA PBEsol, each self-consistent. A binding energy is the total energy with one core electron taken from one atom, less the ground state's, with the atoms held. The valence electrons relax about the hole. The hole is spherical and has no spin, and the other core electrons are frozen, so there are no multiplets, spin–orbit splittings, satellites or widths. The structures were relaxed beforehand in our DFT code's HSE06. The runs have the one k-point (¼, ¼, ¼). The electron leaves the cell, and the hole's periodic images are removed by this study's own solution of Komsa and Pasquarello's model, with the layers' calculated optical permittivities. That leaves a lone hole at its nearest interface, with the thick layer on each side going on for ever, and with any layer of under 8.5 Å between them as it is. No layer has free carriers. The defect has the lowest form that a search found near its site, from starts that were built by rule or proposed by learned potentials. It's named as it was built, and its bonds show what it became. Only a few of the added and near atoms have a hole. Most near ones were picked for a bond to an added atom or for the largest change of their potential in our DFT code, so they aren't typical. Each charge has the spin that a search for lower electronic states found in our DFT code, and keeps it with the hole. Of the charges that stayed at the defect, those given are up to three that HSE06 has lowest as the Fermi level crosses the gap of Si₀.₇₅Ge₀.₂₅, with the one at its top, and the neutral one of a bare O vacancy. None under −4 was tried, and those over +4 only for some impurities and added protons. The defect's own images are removed by that model too, with static permittivities, and its cell is lined up with the clean stack at the far atoms. Each binding energy is calculated as a difference from the same line in a gas, and put on an absolute scale by the measured Si 2p at 107.3 eV in SiH₄ (as given in Ozaki, arXiv:1607.05544, 2016). A shift uses no measured value. The valence edge of Si₀.₇₅Ge₀.₂₅ is its bulk's, at the layer's middle in the clean stack, in each functional's own bands, and a crystal's includes spin–orbit coupling. Its distance from this cell's last filled level is our DFT code's, with r²SCAN's for PBEsol. A measurement from the Fermi level is higher by that level's height over the edge. Against measurements, this study's HSE06 values (r²SCAN's at metals) were off on average by 0.32 eV (28.4%) in 55 shifts of atoms at interfaces or defects (with the right sign in 50 of the 51 of 0.3 eV or more), 0.33 eV (12.1%) in 16 shifts between layers (with the right sign in 16 of the 16 of 0.3 eV or more) and 0.42 eV (42% of a typical shift of 1 eV) in 38 lines counted from another element's or from a metal's Fermi level. Our marks are 25% with nine right signs in ten for each of the first two groups, and 0.5 eV for the third. By those, the first misses. Without GeO₂'s values, whose miss led us to change Ge's PAW file, the first group was 0.29 eV (26.6%) off, and the first misses. 49 more measured values have no calculated one. A measured peak's assignment to a bonding is itself often inferred, and some were measured on another shell, as Ga's and Ge's 3d. Of the shifts in the first two groups, Si's 36 were 0.20 eV (10.8%) off. As a test of the frozen core, HSE06's shifts between gas molecules were set against all-electron ΔSCF in PySCF: Si 2p was, on average over 5 shifts, 0.26 eV (12%) too large. Each value is one atom's, in one small model, and atoms of one bonding differ by a few tenths of an eV in a glass. The core is frozen but for the hole."}, {"for": ["50%: interstitial H, 8.1 Å into the Si₀.₅Ge₀.₅ from interface 4: Si58, 5.5 Å from the defect's centre, with bonds to three Ge and one Si"], "about": "XPS binding energies by ΔSCF in VASP 6.6.1, with plane waves to 420 eV and PAW potentials, in the screened hybrid HSE06, the meta-GGA r²SCAN and the GGA PBEsol, each self-consistent. A binding energy is the total energy with one core electron taken from one atom, less the ground state's, with the atoms held. The valence electrons relax about the hole. The hole is spherical and has no spin, and the other core electrons are frozen, so there are no multiplets, spin–orbit splittings, satellites or widths. The structures were relaxed beforehand in our DFT code's HSE06. The runs have the one k-point (¼, ¼, ¼). The electron leaves the cell, and the hole's periodic images are removed by this study's own solution of Komsa and Pasquarello's model, with the layers' calculated optical permittivities. That leaves a lone hole at its nearest interface, with the thick layer on each side going on for ever, and with any layer of under 8.5 Å between them as it is. No layer has free carriers. The defect has the lowest form that a search found near its site, from starts that were built by rule or proposed by learned potentials. It's named as it was built, and its bonds show what it became. Only a few of the added and near atoms have a hole. Most near ones were picked for a bond to an added atom or for the largest change of their potential in our DFT code, so they aren't typical. Each charge has the spin that a search for lower electronic states found in our DFT code, and keeps it with the hole. Of the charges that stayed at the defect, those given are up to three that HSE06 has lowest as the Fermi level crosses the gap of Si₀.₅Ge₀.₅, with the one at its top, and the neutral one of a bare O vacancy. None under −4 was tried, and those over +4 only for some impurities and added protons. The defect's own images are removed by that model too, with static permittivities, and its cell is lined up with the clean stack at the far atoms. Each binding energy is calculated as a difference from the same line in a gas, and put on an absolute scale by the measured Si 2p at 107.3 eV in SiH₄ (as given in Ozaki, arXiv:1607.05544, 2016). A shift uses no measured value. The valence edge of Si₀.₅Ge₀.₅ is its bulk's, at the layer's middle in the clean stack, in each functional's own bands, and a crystal's includes spin–orbit coupling. Its distance from this cell's last filled level is our DFT code's, with r²SCAN's for PBEsol. A measurement from the Fermi level is higher by that level's height over the edge. Against measurements, this study's HSE06 values (r²SCAN's at metals) were off on average by 0.32 eV (28.4%) in 55 shifts of atoms at interfaces or defects (with the right sign in 50 of the 51 of 0.3 eV or more), 0.33 eV (12.1%) in 16 shifts between layers (with the right sign in 16 of the 16 of 0.3 eV or more) and 0.42 eV (42% of a typical shift of 1 eV) in 38 lines counted from another element's or from a metal's Fermi level. Our marks are 25% with nine right signs in ten for each of the first two groups, and 0.5 eV for the third. By those, the first misses. Without GeO₂'s values, whose miss led us to change Ge's PAW file, the first group was 0.29 eV (26.6%) off, and the first misses. 49 more measured values have no calculated one. A measured peak's assignment to a bonding is itself often inferred, and some were measured on another shell, as Ga's and Ge's 3d. Of the shifts in the first two groups, Si's 36 were 0.20 eV (10.8%) off. As a test of the frozen core, HSE06's shifts between gas molecules were set against all-electron ΔSCF in PySCF: Si 2p was, on average over 5 shifts, 0.26 eV (12%) too large. Each value is one atom's, in one small model, and atoms of one bonding differ by a few tenths of an eV in a glass. The core is frozen but for the hole."}], "members": [{"member": "0%: interstitial H, 7.8 Å into the Si from interface 4: Si47, bonded to the added H, with bonds to three Si and one H", "HSE06": 1.05}, {"member": "0%: interstitial H, 7.8 Å into the Si from interface 4: Si52, bonded to the added H, with bonds to three Si and one H", "HSE06": 1.05}, {"member": "25%: interstitial H, 6.6 Å into the Si₀.₇₅Ge₀.₂₅ from interface 4: Si52, 3.3 Å from the defect's centre, with bonds to two Ge and two Si", "HSE06": 0.39, "r²SCAN": 0.36, "PBEsol": 0.3}, {"member": "50%: interstitial H, 8.1 Å into the Si₀.₅Ge₀.₅ from interface 4: Si58, 5.5 Å from the defect's centre, with bonds to three Ge and one Si", "HSE06": 0.21, "r²SCAN": 0.19, "PBEsol": 0.15}], "agreement": {"margin": 0.1, "all methods": {"on_each_member's_sign": {"agree": 2, "disagree": 0}, "on_each_pair's_order": {"agree": 1, "disagree": 0}}, "r²SCAN against HSE06": {"on_each_member's_sign": {"agree": 2, "disagree": 0}, "on_each_pair's_order": {"agree": 1, "disagree": 0}, "mean_difference": -0.025, "mean_absolute_difference_as_percent_of_the_mean_size": 8.3, "mean_absolute_difference_in_changes_between_members_as_percent_of_their_mean_size": 5.6}, "PBEsol against HSE06": {"on_each_member's_sign": {"agree": 2, "disagree": 0}, "on_each_pair's_order": {"agree": 1, "disagree": 0}, "mean_difference": -0.075, "mean_absolute_difference_as_percent_of_the_mean_size": 25.0, "mean_absolute_difference_in_changes_between_members_as_percent_of_their_mean_size": 16.7}}}]}